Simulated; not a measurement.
{"formula": "Gd2Mo2O7", "space_group": "I4_1/a", "property": "surface energy and band edges", "of": {"face": "(1 1 2)", "terminations": ["GdO2 (out of GdMoO3), with 2 O at 1.54 Å beneath it as cut", "MoO (out of GdMoO3), with 2 O at 1.54 Å beneath it as cut"]}, "method": {"name": "r²SCAN+U (U = 2.7 eV on Mo) on a slab", "program": "dft"}, "notes": ["The cut isn't flat, but goes round some atoms.", "The cut breaks 10.5 Gd–O (2.25 to 2.56 Å) and 7.9 Mo–O (2.01 to 2.08 Å) bonds per nm², for the two new faces together.", "The slab's two sides differ, so its energy and stress are their means, and any pair of numbers is in the order of the terminations.", "With a U, the d or f electrons at a face may have several states, and no other was sought.", "The slab is bare and stoichiometric. A learned potential (PET-OMat, with Tb for Gd) chose its cut.", "The remaining notes are on the crystal's structure and ground state.", "The gap in r²SCAN+U may be too narrow, but a U on Mo or W can also open a gap in a crystal that is really a metal.", "r²SCAN+U can choose the wrong magnetic order, or give one to a crystal that really has none.", "With a U, an order of the d orbitals can distort a crystal far more than it really does."], "caution": "Some of these results are doubtful; see the notes after them.", "values": {"mean_surface_energy_J_per_m2": null, "ionisation_energy_eV": null, "electron_affinity_eV": null}, "structure": {"origin_choice": 2, "cell": {"a": 7.346, "c": 10.361}, "sites": [["Gd", "8c", 0, 0, 0], ["Mo", "8d", 0, 0, 0.5], ["O", "4a", 0, 0.25, 0.125], ["O", "8e", 0, 0.25, 0.4153], ["O", "16f", 0.2086, 0.0366, 0.6328]], "relaxed_in": "r²SCAN+U (U = 2.7 eV on Mo)", "starting_structure": "a calculated one from the Materials Project", "slab": {"atoms": 110, "thickness_A": 18.3, "surface_cell": {"a": 7.34, "b": 10.39, "gamma": 90.0}}}, "ground_state": {"method": "r²SCAN+U", "program": "dft", "energy_above_hull_meV_per_atom": 0, "magnetic_order": "ferromagnetic"}, "notes_on_the_results": {"notes": ["As cut, the slab has an electric field inside, from a polar cut or from charge that passes between its sides, and it wasn't relaxed. Another termination of this face needn't have one. Such a field tilts a slab's levels, and makes its energy depend on its thickness. So its figures are unreliable, and none is given as a value.", "The remaining notes are on the crystal's structure and ground state.", "The crystal's relaxation began in space group Fd-3m with 22 atoms in the primitive cell, and didn't keep that symmetry."], "on_the_method": {"known_error": "None applies, since it gives no value."}}, "run_times": {"this_property": ["The learned potential PET-OMat, first guess at the structure, which DFT may not use (22 atoms): 8 s on 4 vCPUs (Intel Xeon).", "The learned potential PET-OMat, screening and relaxations of candidate slabs, 4 runs: from 80 s (at most 96 atoms, 1 face) to 4.6 min (at most 96 atoms, 8 faces) on 16 vCPUs (Intel Xeon), summing to 10 min.", "r²SCAN+U single point, with its SCF unconverged (66 atoms, 16 k-points, spin-polarised, cell with vacuum): 2.7 h on 16 vCPUs (AMD EPYC).", "r²SCAN+U single point, with its SCF unconverged (110 atoms, 12 k-points, spin-polarised, cell with vacuum): 4.9 h on 32 vCPUs (AMD EPYC).", "r²SCAN+U single point, unfinished, 2 runs (spin-polarised, cell with vacuum): 5.0 h (66 atoms, 16 k-points) and 5.0 h (110 atoms, 12 k-points) on 32 vCPUs (AMD EPYC).", "r²SCAN+U relaxation in a fixed cell, 2 runs (spin-polarised): 17 min (22 atoms, 120 k-points, 9 steps) and 73 min (66 atoms, 9 k-points, cell with vacuum, 13 steps) on 16 vCPUs (AMD EPYC).", "r²SCAN+U relaxation in a fixed cell (110 atoms, 9 k-points, spin-polarised, cell with vacuum, 13 steps): 1.8 h on 32 vCPUs (AMD EPYC).", "r²SCAN+U single point, 4 runs (spin-polarised): from 58 s (22 atoms, 120 k-points) to 11 min (66 atoms, 12 k-points, cell with vacuum) on 16 vCPUs (AMD EPYC), summing to 19 min.", "r²SCAN+U single point, 4 runs (spin-polarised): from 4.3 min (22 atoms, 864 k-points) to 3.8 h (110 atoms, 12 k-points, cell with vacuum) on 32 vCPUs, summing to 7.0 h.", "r²SCAN+U single point with band energies (110 atoms, 12 k-points, bands at 17 k-points, spin-polarised, cell with vacuum): 57 min on 32 vCPUs (Intel Xeon).", "r²SCAN+U single point with band energies, 2 runs (22 atoms, bands at 1 k-point, spin-polarised): 44 s (3×3×3 k-mesh) and 81 s (4×4×4 k-mesh) on 4 vCPUs (AMD EPYC).", "HSE06 single point with band energies, 2 runs (22 atoms, 3×3×3 k-mesh, bands at 2 k-points, spin-polarised): 2.3 to 3.6 min each on 16 vCPUs (AMD EPYC).", "PBEsol+U single point, 2 runs (22 atoms, 2×2×2 k-mesh, spin-polarised): 15 to 22 s each on 4 vCPUs (Intel Xeon).", "PBEsol+U search for the lowest filling of the orbitals (22 atoms, 2×2×2 k-mesh, spin-polarised, light settings): 61 s on 4 vCPUs (AMD EPYC).", "HSE06 single point (66 atoms, 6 k-points, spin-polarised, cell with vacuum): 1.7 h on 32 vCPUs (AMD EPYC).", "r²SCAN+U single point, out of memory (110 atoms, 12 k-points, spin-polarised, cell with vacuum): 18 s on 32 vCPUs (AMD EPYC).", "Together these used 922 vCPU-hours.", "These runs were for 4 cuts of its faces together."]}}